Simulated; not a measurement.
{"formula": "YNi2Zn2", "space_group": "I4/mmm", "property": "orbital make-up of the electronic states", "method": {"name": "r²SCAN, with Löwdin's projections of the states", "program": "our DFT code", "known_error": "In our tests on 61 crystals, our DFT code and VASP agreed within 0.05 eV on a centre and 1 point on a share nine times in ten, but another choice of orbitals often changes a share by 10 to 60% of itself, and typically moves a centre by 0.1 eV, or by 0.3 for an early metal's d and 0.7 for a metal's p."}, "notes": ["Our DFT code projects the states on free atoms' orbitals, made orthogonal by Löwdin's method, and our own script averages over energy, so counts and shares are approximate.", "A shell's centre is the mean energy of the middle 80% of its filled states, over all its element's atoms, and its marks are the means around their 10% and 90% points. Its count includes its share of the bonds, so a formally empty shell has one too.", "In our tests against measurement (in arXiv:1505.05245 and arXiv:2007.11150), r²SCAN put the d states of Zn and Cd 1.6 to 3.2 eV too high.", "Energies are from the Fermi level, and states are counted down to −12 eV, or −17 for Y 4d and Zn 3d. A shell may have gaps between its marks, so its centre is a mean and needn't be a level. Weight in a distant band can pull a mark far out, and the centre too.", "Densities of states are of both spins, and are converged to about 5%, except beside narrow peaks and in dips. Those at the Fermi level are averaged over about 0.1 eV, so beside a steep edge they take in its tail.", "The rest of the states lies in shells that aren't named, such as most elements' outer s, or in no orbital, as between the atoms. Most metals' empty p shells aren't projected on, so their neighbours' counts and shares take in part of that weight.", "The d shell of Y is wide enough to take in part of the neighbours' states, so its weight in the filled states and at the Fermi level can be too high."], "structure": {"cell": {"a": 3.935, "c": 20.351}, "sites": [["Y", "4e", 0, 0, 0.1284], ["Ni", "4d", 0, 0.5, 0.25], ["Ni", "4e", 0, 0, 0.4323], ["Zn", "4c", 0, 0.5, 0], ["Zn", "4e", 0, 0, 0.3158]], "relaxed_in": "r²SCAN", "starting_structure": "a calculated one from the Alexandria database"}, "values": {"filled_shells": {"Y 4d": {"electrons_per_atom": 2.3, "centre_eV": -2.48, "lower_mark_eV": -5.9, "upper_mark_eV": -0.4}, "Ni 3d": {"electrons_per_atom": 9.0, "centre_eV": -1.8, "lower_mark_eV": -3.0, "upper_mark_eV": -1.0}, "Zn 3d": {"electrons_per_atom": 9.9, "centre_eV": -7.36, "lower_mark_eV": -7.7, "upper_mark_eV": -7.1}}, "states_at_the_fermi_level_per_eV_per_atom": 0.51, "mean_states_per_eV_per_atom_in_ranges_from_the_fermi_level": {"−1.5 to 0 eV": 1.06, "−0.3 to 0 eV": 0.47, "0 to 0.3 eV": 0.55, "0 to 1.5 eV": 0.61}, "shares_at_the_fermi_level_percent": {"Ni 3d": 32, "Y 4d": 30, "Zn 3d": 1, "the rest": 37}, "states_at_the_fermi_level_per_eV_per_atom_of_its_element": {"Y 4d": 0.77, "Ni 3d": 0.41, "Zn 3d": 0.014}}, "ground_state": {"method": "r²SCAN", "program": "our DFT code", "energy_above_hull_meV_per_atom": 65, "magnetic_order": "none"}, "notes_on_the_results": {"notes": ["Within 1.5 eV of the Fermi level the density of states, per eV and atom and averaged over about 0.1 eV, is highest (2.45) at −1.30 eV. It stays above half of that from −2.58 to −1.02 eV, which reaches beyond those 1.5 eV. Within 1.5 eV of the Fermi level it is lowest (0.43) at −0.35 eV."]}, "run_times": {"this_property": ["Our DFT code, r²SCAN single point with density of states (10 atoms, 9×9×9 k-mesh, 17×17×17 k-mesh for the density of states): 42 s on 16 vCPUs (AMD EPYC)."]}}